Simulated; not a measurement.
{"formula": "KH3As4O12", "space_group": "P1", "property": "effective masses", "method": {"name": "r²SCAN without spin–orbit coupling or phonons, as the bare bands' conductivity masses, averaged over each edge's carriers at 300 K", "program": "The DFT code and BoltzTraP2 26.3.1", "known_error": "We have no test on bands as narrow as its holes', whose masses depend strongly on the functional, and whose real carriers often hop as small polarons, while in our tests the electrons' masses of 12 semiconductors were 8% off HSE06's."}, "notes": ["A carrier's mass is the harmonic mean over directions.", "The distance to the next band is the least at one k-point, among the states within 0.1 eV of the edge.", "Values are capped at 50 mₑ. A heavier mass is only rough, and the interpolation's noise can make it far too light.", "Coordinates of k are in the reciprocal axes of the conventional cell.", "The remaining notes are on the crystal's structure and ground state.", "The gap in r²SCAN is typically 20 to 30% too narrow, by our tests."], "caution": "Some of these results are doubtful; see the notes after them.", "structure": {"cell": {"a": 5.168, "b": 6.985, "c": 7.617, "alpha": 63.48, "beta": 79.33, "gamma": 84.58}, "sites": [["K", "1a", 0.0057, -0.0089, 0.003], ["H", "1a", 0.4918, 0.3486, 0.7189], ["H", "1a", 0.5012, 0.6593, 0.2828], ["H", "1a", 0.9745, 0.4965, 0.982], ["As", "1a", 0.1517, 0.3339, 0.31], ["As", "1a", 0.3991, 0.8847, 0.4266], ["As", "1a", 0.5927, 0.1294, 0.5696], ["As", "1a", 0.8375, 0.6839, 0.6813], ["O", "1a", 0.0965, 0.5476, 0.1085], ["O", "1a", 0.107, 0.7158, 0.5035], ["O", "1a", 0.2259, 0.1198, 0.2549], ["O", "1a", 0.3056, 0.9659, 0.6251], ["O", "1a", 0.418, 0.3749, 0.3941], ["O", "1a", 0.4838, 0.1932, 0.7698], ["O", "1a", 0.5066, 0.8152, 0.2298], ["O", "1a", 0.5759, 0.6325, 0.6036], ["O", "1a", 0.6912, 0.0403, 0.3753], ["O", "1a", 0.7673, 0.8887, 0.746], ["O", "1a", 0.8845, 0.4598, 0.8871], ["O", "1a", 0.8884, 0.2894, 0.4985]], "relaxed_in": "r²SCAN", "starting_structure": "a calculated one from the Materials Project"}, "values": {"electron_mass_mₑ": 0.57, "electron_masses_by_direction_mₑ": {"at 14° from a": 0.48, "at 7° from the normal to the ac plane": 0.58, "at 14° from [10−1]": 0.7}, "electron_density_of_states_mass_mₑ": 0.56, "effective_density_of_conduction_states_at_300_K_per_cm3": 1.1e+19, "conduction_bottom_at": "Γ", "distance_to_the_next_conduction_band_eV": 1.31, "hole_mass_mₑ": 19, "hole_masses_by_direction_mₑ": {"at 3° from a": 8.1, "at 10° from the normal to the ac plane": 40, "at 14° from c": "over 50"}, "hole_density_of_states_mass_mₑ": 20, "effective_density_of_valence_states_at_300_K_per_cm3": 2.3e+21, "valence_top_at": "near k = (0.09, 0.56, 0.38)", "distance_to_the_next_valence_band_eV": 0.02}, "ground_state": {"method": "r²SCAN", "program": "dft", "energy_above_hull_meV_per_atom": 0, "magnetic_order": "none"}, "notes_on_the_results": {"notes": ["Holes, whose edge lies at a point near k = (0.09, 0.56, 0.38): 8.07 mₑ at 3° from a, 39.7 at 10° from the normal to the ac plane and 85 at 14° from c, with a harmonic mean of 18.7. Their density-of-states mass, with all bands and valleys, is 20.1 mₑ. At the edge's own wavevector, the next band lies 0.13 eV lower. Among the states within 0.1 eV of the edge, that vertical distance falls to about 0.02 eV.", "HSE06 puts the valence top at zone-boundary point k = (0, 0, 0.5), so the holes' masses may differ from these."]}, "run_times": {"this_property": ["r²SCAN single point with band energies, 5 runs (20 atoms, 45 k-points): from 13 s (bands at 122 k-points) to 36 s (bands at 301 k-points) on 16 vCPUs, summing to 2.0 min.", "r²SCAN single point with band energies (20 atoms, 45 k-points, bands at 1 k-point): 23 s on 4 vCPUs (Intel Xeon).", "BoltzTraP2, band interpolation and Boltzmann transport (20 atoms, 6 bands, 629 irreducible k-points): 11 s on 4 vCPUs (AMD EPYC).", "Together these used 35 vCPU-minutes."]}}